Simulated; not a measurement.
{"formula": "TiFe22B6", "space_group": "Fm-3m", "property": "Bader charges", "method": {"name": "r²SCAN, with Bader's analysis of the density", "program": "our DFT code", "known_error": "In our tests on over 100 crystals, our DFT code's and VASP's mean charges of an element differed by 0.01 e in the median, and by about 0.3 e at most, in perchlorates, where our DFT code's match a calculation with all the electrons."}, "notes": ["Sites are numbered by element in the order of the structure's list, and are given only where an element's atoms differ by 0.05 e or more.", "A Bader charge is not an oxidation state: in a salt it's usually smaller, and in an alloy it also counts how the atoms share the space.", "Our own script averages the atoms' charges, and gives any maximum of the density on a bond between two like atoms of a non-metal or metalloid to those atoms.", "Electrons between the atoms, as in an electride, count as an atom's unless the density has a maximum there.", "The remaining notes are on the crystal's structure and ground state.", "r²SCAN puts the magnetic metals Cr, Fe and Co too low in energy beside many of their compounds, so one that has been made can seem unstable, most of all where that element is among its competing phases.", "r²SCAN can give a metal moments that are too large, or that the real one lacks, and can choose the wrong order."], "structure": {"cell": {"a": 10.676}, "sites": [["Ti", "4a", 0, 0, 0], ["Fe", "8c", 0.25, 0.25, 0.25], ["Fe", "32f", 0.3832, 0.3832, 0.3832], ["Fe", "48h", 0, 0.1734, 0.1734], ["B", "24e", 0.2721, 0, 0]], "relaxed_in": "r²SCAN", "starting_structure": "a calculated one from the Alexandria database"}, "values": {"mean_charges_e": {"Ti": 1.35, "Fe": 0.2, "B": -0.94}, "charges_of_unlike_sites_e": {"Fe1": 0.32, "Fe2": 0.25, "Fe3": 0.14}, "mean_basin_volumes_Å3": {"Ti": 9.2, "Fe": 11.0, "B": 8.9}}, "ground_state": {"method": "r²SCAN", "program": "our DFT code", "energy_above_hull_meV_per_atom": 69, "magnetic_order": "ferrimagnetic"}, "run_times": {"this_property": ["Our DFT code, r²SCAN single point with Bader charges (29 atoms, 7×7×7 k-mesh, spin-polarised): 69 s on 16 vCPUs (Intel Xeon)."]}}